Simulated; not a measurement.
{"formula": "NiSn2F6", "space_group": "C2/c", "property": "Mössbauer parameters", "of": {"nucleus": "119Sn"}, "method": {"name": "r²SCAN", "program": "dft", "known_error": "In our tests its isomer shifts missed 27 measured ones by 0.12 mm/s on average, and its splittings were typically a quarter off, and too large for tin(II)."}, "notes": ["Those differ slightly, which adds to the error of any difference between the runs, and can by itself fail a check.", "The parameters are for atoms at rest. Velocities are for the γ ray of 23.87 keV. They are calculated without the U, on the structure and in the magnetic order that r²SCAN+U gave. The splitting has the sign of eQVzz, for the excited level's tabulated quadrupole moment Q of −132 mb (Stone, IAEA, INDC(NDS)-0833, 2021).", "The hyperfine field rests on the calculated magnetic order, leaves out its orbital and dipolar parts, and isn't given as a value. At Sb in Pd₂MnSb it was 15% too large (Phys. Rev. C 13, OSTI 7362589).", "The isomer shift is against CaSnO₃ or SnO₂, from the density at the nucleus by a straight line that is fitted to the measured shifts of 27 sites. How well it ranks similar crystals hasn't been tested.", "Spin–orbit coupling is left out, which can move the gradients at and beside Sn. In our tests it moved some heavy elements' by next to nothing, and Bi's in Bi₂Se₃ by over half.", "The gradients are those of the magnetic state, whose order, uneven filling of the orbitals or slight distortion can give a site a gradient or an asymmetry that the structure's symmetry forbids.", "The remaining notes are on the crystal's structure and ground state.", "In our tests on five chlorides and bromides, the gap in r²SCAN with a U was up to 1.5 eV too narrow. We have tested no fluoride, whose gap may be several eV too narrow.", "r²SCAN+U can choose the wrong magnetic order, or give one to a crystal that really has none."], "values": {"sites": {"Sn": {"isomer_shift_mm_per_s": 3.81, "quadrupole_splitting_mm_per_s": 1.62, "Vzz_1e21_V_per_m2": -19.0, "asymmetry": 0.45, "Vzz_axis": "at 30° to its shortest bond (to F)", "contact_hyperfine_field_T": null}}}, "structure": {"cell": {"a": 9.562, "b": 11.498, "c": 5.409, "beta": 105.03}, "sites": [["Ni", "4e", 0, 0.0676, 0.25], ["Sn", "8f", 0.157, 0.3727, 0.1206], ["F", "8f", 0.0957, 0.389, 0.4669], ["F", "8f", 0.118, 0.0561, 0.6174], ["F", "8f", 0.1282, 0.1933, 0.175]], "relaxed_in": "r²SCAN+U (U = 2.4 eV on Ni)", "starting_structure": "a calculated one from the Alexandria database"}, "ground_state": {"method": "r²SCAN+U", "program": "dft", "energy_above_hull_meV_per_atom": 78, "magnetic_order": "antiferromagnetic"}, "notes_on_the_results": {"notes": ["At Sn the calculation gives a contact hyperfine field of size 1.8 T.", "By Löwdin's projections, Sn's valence shell holds 1.81 s and 1.05 p electrons, of which the p orbital along the axis of Vzz holds 0.45 electrons, and the two across it 0.30 each on average. These counts move charge from anions to cations, so they compare only between sites with like neighbours, and to about 0.03 electron. In our tests an imbalance of under 0.2 electron followed the gradient poorly. In a few test crystals an s electron was worth about +3.6 mm/s of shift, and a p electron −0.4."]}, "run_times": {"this_property": ["r²SCAN single point (18 atoms, 36 k-points, spin-polarised): 36 s on 4 vCPUs (AMD EPYC).", "r²SCAN single point (18 atoms, 144 k-points, spin-polarised): 20 s on 16 vCPUs (AMD EPYC).", "r²SCAN single point with electric field gradients (18 atoms, 144 k-points, spin-polarised): 82 s on 16 vCPUs (AMD EPYC).", "r²SCAN single point (18 atoms, 144 k-points, spin-polarised): 53 s on 16 vCPUs (AMD EPYC).", "Together these used 44 vCPU-minutes."]}}